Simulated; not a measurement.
{"formula": "Hf2Rh2BiSb", "space_group": "Pm", "property": "Bader charges", "method": {"name": "r²SCAN, with Bader's analysis of the density", "program": "our DFT code", "known_error": "In our tests on over 100 crystals, our DFT code's and VASP's mean charges of an element differed by 0.01 e in the median, and by about 0.3 e at most, in perchlorates, where our DFT code's match a calculation with all the electrons."}, "notes": ["A Bader charge is not an oxidation state: in a salt it's usually smaller, and in an alloy it also counts how the atoms share the space.", "Our own script averages the atoms' charges, and gives any maximum of the density on a bond between two like atoms of a non-metal or metalloid to those atoms.", "The values leave out spin–orbit coupling."], "caution": "The crystal's structure or ground state is in some doubt; see the notes after the results.", "structure": {"cell": {"a": 10.949, "b": 4.468, "c": 10.958, "beta": 109.5}, "sites": [["Hf", "1a", 0, 0, 0], ["Hf", "1a", 0.2468, 0, 0.751], ["Hf", "1a", 0.4976, 0, 0.4944], ["Hf", "1a", 0.7496, 0, 0.2485], ["Hf", "1b", 0.1235, 0.5, 0.37], ["Hf", "1b", 0.3721, 0.5, 0.124], ["Hf", "1b", 0.6257, 0.5, 0.8756], ["Hf", "1b", 0.8727, 0.5, 0.6235], ["Rh", "1a", 0.2449, 0, 0.9994], ["Rh", "1a", 0.4989, 0, 0.749], ["Rh", "1a", 0.7439, 0, 0.4939], ["Rh", "1a", 1.0001, 0, 0.2451], ["Rh", "1b", 0.1222, 0.5, 0.6282], ["Rh", "1b", 0.3725, 0.5, 0.3676], ["Rh", "1b", 0.6284, 0.5, 0.1277], ["Rh", "1b", 0.8774, 0.5, 0.8776], ["Bi", "1a", 0.4984, 0, 0.9996], ["Bi", "1a", 0.7489, 0, 0.7482], ["Bi", "1a", 0.9984, 0, 0.4976], ["Bi", "1b", 0.3727, 0.5, 0.6222], ["Sb", "1a", 0.2485, 0, 0.2478], ["Sb", "1b", 0.1233, 0.5, 0.8747], ["Sb", "1b", 0.6232, 0.5, 0.3725], ["Sb", "1b", 0.8745, 0.5, 0.1239]], "relaxed_in": "r²SCAN", "starting_structure": "a calculated one from the Open Quantum Materials Database"}, "values": {"mean_charges_e": {"Hf": 1.69, "Rh": -1.39, "Bi": -0.3, "Sb": -0.3}, "mean_basin_volumes_Å3": {"Hf": 15.1, "Rh": 22.0, "Bi": 26.8, "Sb": 25.3}}, "ground_state": {"method": "r²SCAN", "program": "our DFT code", "energy_above_hull_meV_per_atom": 1, "magnetic_order": "none"}, "notes_on_the_results": {"notes": ["The remaining notes are on the crystal's structure and ground state.", "Without spin–orbit coupling, a narrow gap in r²SCAN of a compound of Sb, Te, Hg or Tl can be too wide as well as too narrow."]}, "run_times": {"this_property": ["Our DFT code, r²SCAN single point with Bader charges (24 atoms, 84 k-points): 70 s on 16 vCPUs (AMD EPYC)."]}}